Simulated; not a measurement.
{"formula": "K2Na(O2)4", "space_group": "P-1", "property": "relaxed structure and formation energy", "method": {"name": "r²SCAN", "program": "dft", "known_error": "On oxides and halides in our tests, it missed measured formation enthalpies by 0.07 eV per atom and volumes by 1% on average. Its competing phases and elements may have used any of our builds. Put on one zero, their energies agreed within 0.13 meV per atom in nine of ten, but about one magnetic run in fifty ended in another state."}, "notes": ["The hull is built from a list of measured and predicted phases of these elements, in the same method. Most of those were relaxed by a learned potential and then loosely by DFT, which in a few left the potential's cell as it was.", "A label such as O1 counts that element's sites, in the structure's order.", "The formation energy is relative to bcc K, bcc Na and O₂ molecules.", "Our list of phases has no other structure of this formula, so none was compared.", "Where the moments lie on non-metals, the gap in r²SCAN can be far narrower than a hybrid functional's.", "r²SCAN can choose the wrong magnetic order, or give one to a crystal that really has none."], "caution": "Some of these results are doubtful; see the notes after them.", "values": {"formation_energy_eV_per_atom": -0.756, "energy_above_hull_meV_per_atom": 0, "cohesive_energy_eV_per_atom": 3.07, "band_gap_eV": 0.18, "gap_is_direct": false, "least_direct_gap_eV": 0.19, "density_g_per_cm3": 2.24, "volume_Å3_per_atom": 15.46, "magnetic_order": "ferromagnetic", "kind_of_order_is_decided_in_this_method": true, "net_moment_μB_per_formula_unit": 5.0, "dimensions_of_bonding": 3, "is_polar": false, "nearest_neighbours_Å": {"O–O": 1.27, "Na–O": 2.34, "K–O": 2.78}, "neighbours": {"K": "10 O at 2.78 to 2.98 Å", "Na": "10 O (8 at 2.34 to 2.37 and 2 at 3.13 Å) [2 more O at 3.40 Å]", "O1": "1 O at 1.33 Å, 2 Na at 2.37 Å and 2 K at 2.78 and 2.79 Å", "O2": "1 O at 1.27 Å, 3 K (1 at 2.92, 1 at 2.93 and 1 at 2.98 Å) and 1 Na at 3.13 Å", "O3": "1 O at 1.27 Å and 3 K (1 at 2.87, 1 at 2.90 and 1 at 2.98 Å)", "O4": "1 O at 1.34 Å, 2 Na at 2.34 and 2.35 Å and 2 K at 2.79 and 2.82 Å"}, "shortest_distances_of_other_pairs_Å": {"K–Na": 3.91}, "lowest_mixture_of_other_formulas": [{"formula": "KO2", "space_group": "Immm", "share_of_atoms": 0.545, "formation_energy_eV_per_atom": -0.945, "structure_is_by_analogy": true}, {"formula": "NaO2", "space_group": "Pnnm", "share_of_atoms": 0.273, "formation_energy_eV_per_atom": -0.856, "structure_is_from": "the Materials Project"}, {"formula": "O2", "space_group": "C2/m", "share_of_atoms": 0.182, "formation_energy_eV_per_atom": -0.028, "structure_is_from": "the Materials Project"}], "energy_above_that_mixture_meV_per_atom": -2}, "structure": {"cell": {"a": 4.492, "b": 4.551, "c": 8.851, "alpha": 76.79, "beta": 75.12, "gamma": 89.31}, "sites": [["K", "2i", 0.3656, 0.3864, 0.2768], ["Na", "1a", 0, 0, 0], ["O", "2i", 0.037, 0.535, 0.9203], ["O", "2i", 0.1953, 0.274, 0.6283], ["O", "2i", 0.1766, 0.0132, 0.6008], ["O", "2i", 0.4593, 0.9691, 0.0803]], "relaxed_in": "r²SCAN", "before_relaxation": {"source": "a calculated one from the Alexandria database", "space_group": "P-1", "cell": {"a": 4.712, "b": 5.194, "c": 8.277, "alpha": 71.78, "beta": 74.79, "gamma": 87}, "sites": [["K", "2i", 0.3445, 0.3609, 0.2788], ["Na", "1a", 0, 0, 0], ["O", "2i", 0.1249, 0.5716, 0.9791], ["O", "2i", 0.1542, 0.2634, 0.6668], ["O", "2i", 0.1793, 0.0338, 0.6303], ["O", "2i", 0.4566, 0.9416, 0.0872]]}}, "notes_on_the_results": {"notes": ["DFT reaches this structure both by itself and after a learned potential has taken the relaxation's first steps. No distortion of lower symmetry was looked for, except any that an order of spins or orbitals brings, so the crystal may be unstable against one.", "The crystal's relaxation moved far from the starting structure.", "Through its 10 O, Na shares edges with 4 Na. That count leaves out K.", "The band gap is indirect, from the zone-boundary point k = (0.5, 0.5, 0.5) to the zone-boundary point k = (0, 0.5, 0.5). Both edges of the gap belong to the minority spin. The least direct gap within one spin lies at the zone-boundary point k = (0.5, 0.5, 0.5). Here k is in the reciprocal axes of the conventional cell."]}, "run_times": {"relaxation_and_ground_state": ["The learned potential PET-MAD, first guess at the structure, which DFT may not use (11 atoms): 14 s on 4 vCPUs (Intel Xeon).", "r²SCAN single point, 3 runs (11 atoms): from 17 s (72 k-points, spin-polarised) to 28 s (64 k-points, spin-polarised) on 4 vCPUs (Intel Xeon), summing to 66 s.", "r²SCAN single point, 35 runs (spin-polarised, light settings): from 9 s (11 atoms, 120 k-points) to 1.8 min (44 atoms, 40 k-points) on 16 vCPUs, summing to 14 min.", "r²SCAN relaxation, 9 runs (spin-polarised): from 45 s (11 atoms, 270 k-points, 5 steps) to 1.8 min (22 atoms, 72 k-points, 10 steps) on 16 vCPUs, summing to 10 min.", "r²SCAN relaxation, 2 runs (11 atoms, spin-polarised): 25 s (60 k-points, 2 steps) and 65 s (120 k-points, 9 steps) on 4 vCPUs.", "r²SCAN relaxation (11 atoms, 270 k-points, spin-polarised, 2 steps): 4 s on one H100 GPU.", "r²SCAN single point (11 atoms, 120 k-points, spin-polarised, light settings): 15 s on 16 vCPUs (Intel Xeon).", "r²SCAN single point with band energies, 2 runs (11 atoms, 270 k-points, spin-polarised): 1.7 min (bands at 46 k-points) and 2.0 min (bands at 402 k-points) on 4 vCPUs (Intel Xeon Platinum 8488C).", "r²SCAN single point with band energies (11 atoms, 270 k-points, bands at 15 k-points, spin-polarised): 15 s on 16 vCPUs (AMD EPYC 9R45).", "Together these used 6.9 vCPU-hours and 4 s of an H100."]}}